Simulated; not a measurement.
{"material": "Pm-3m SrTiO₃(100) on Fm-3m Pd(100)", "what": "A dielectric film's permittivity, and the inverse capacitance of its ideal interface, calculated in r²SCAN+rVV10", "check_against_measurements": "The interface capacitance from this method failed its check against measurements, so it is only an ideal, abrupt interface's and shouldn't be taken for a real device's. On six measured capacitors it did worse than guessing, being about 60 m²/F too low for two of amorphous Al₂O₃, for which sapphire stood in, and from 7 too low to 9 too high for the others. The permittivities were far better than guessing, but also missed the bars that were set beforehand: the static one through a few crystals with soft modes, and the electronic one narrowly.", "cell": {"method": "Both lattices are from r²SCAN+rVV10 in VASP, and the electrode is strained to fit the film. This is the pair's smallest fit, whose faces needn't be those that would grow. The learned potential PET-MAD, with D3's dispersion, relaxed 32 placings and chose the endings and how the two lie. r²SCAN+rVV10 in our DFT code then relaxed the stack to 0.01 eV/Å, within any symmetry that it nearly had, and with the electrode's last 3 Å held where that potential left it. The DFT runs have no spin. It wasn't searched for unstable modes, and nothing tests whether the two would react.", "film": {"bulk_lattice_lengths_A": [3.902, 3.902, 3.902], "atoms": 30, "thickness_between_outer_atoms_A": 21.4, "plane_at_the_interface_before_relaxing": "1 Ti and 2 O"}, "electrode": {"bulk_lattice_lengths_A": [3.897, 3.897, 3.897], "atoms": 10, "thickness_between_outer_atoms_A": 7.8, "plane_at_the_interface_before_relaxing": "2 Pd", "strain_in_the_plane": "+0.1% and +0.1%"}, "shortest_distance_across": "2.16 Å, from the electrode's Pd to the film's O"}, "with_frozen_ions": {"method": "r²SCAN+rVV10, with electrons and then holes drawn in by a charged sheet over the film. The ions are frozen.", "program": "our DFT code", "no_value": "The gate changed the filling of the film's own levels by more than our limit, which is 2% of the added carriers, with both electrons and holes. That says nothing of a real stack's leakage, since this functional's gaps are too narrow and the levels may belong to the film's cut faces."}, "bulk_crystal": {"method": "The dielectric response of the film's bulk crystal in r²SCAN+rVV10, along the film's normal, at 0 K and in a fixed cell", "program": "our DFT code", "known_error": "Against measurements, the electronic value was 5% too high on average (41 crystals). The static one was a median of 5% off (43), but up to 60% too high where a mode is soft, and over three times too high in rutile.", "why_null": "The crystal has an unstable mode at 0 K, and so no static permittivity.", "pressure_at_this_lattice_GPa": -0.8, "static_permittivity": null, "electronic_permittivity": 5.65}, "structure": {"about": "As relaxed above. The first 30 atoms are the film's.", "cell_in_the_plane_A": [[3.902, 0.0], [0.0, 3.902]], "symbols": "Sr O Ti O O Sr O Ti O O Sr O Ti O O Sr O Ti O O Sr O Ti O O Sr O Ti O O Pd Pd Pd Pd Pd Pd Pd Pd Pd Pd", "positions_A": "0.00 0.00 37.07; 1.95 1.95 37.28; 1.95 1.95 35.38; 3.90 1.95 35.33; 1.95 3.90 35.33; 0.00 0.00 33.33; 1.95 1.95 33.37; 1.95 1.95 31.44; 0.00 1.95 31.42; 1.95 0.00 31.42; 0.00 0.00 29.47; 1.95 1.95 29.48; 1.95 1.95 27.54; 0.00 1.95 27.53; 1.95 0.00 27.53; 0.00 0.00 25.58; 1.95 1.95 25.58; 1.95 1.95 23.64; 0.00 1.95 23.64; 1.95 0.00 23.64; 0.00 0.00 21.69; 1.95 1.95 21.69; 1.95 1.95 19.75; 0.00 1.95 19.75; 1.95 3.90 19.75; 3.90 0.00 17.78; 1.95 1.95 17.80; 1.95 1.95 15.89; 0.00 1.95 15.93; 1.95 0.00 15.93; 1.95 0.00 6.00; 1.95 1.95 7.92; 1.95 0.00 9.85; 1.95 1.95 11.79; 1.95 0.00 13.77; 3.90 1.95 6.00; 3.90 0.00 7.92; 3.90 1.95 9.85; 3.90 0.00 11.79; 3.90 1.95 13.77"}, "run_times": ["structure search with the learned potential PET-MAD and D3 (40 atoms): 114 s on 16 vCPUs (AMD EPYC).", "r²SCAN+rVV10 relaxation of the stack in our DFT code (40 atoms): 63 s on 16 vCPUs (AMD EPYC).", "r²SCAN+rVV10 gating of the stack with frozen ions in our DFT code, 2 runs (40 atoms): 72 to 74 s each on 16 vCPUs (AMD EPYC).", "r²SCAN+rVV10 dielectric response of the bulk crystal in our DFT code (5 atoms): 20 s on 16 vCPUs (AMD EPYC)."]}